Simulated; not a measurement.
{"formula": "CdS", "space_group": "Fm-3m", "property": "point defect", "of": {"defect": "Y on Cd's site"}, "method": {"name": "DD-RSH-CAM supercell at one k-point, with the atoms held where r²SCAN left them after a search in PBEsol, and corrected for its size", "program": "VASP 6.6.1, with our DFT code for the band gap and the permittivities, and pydefect 0.10.1 for the correction", "known_error": "Seventeen donors' levels were 0.19 eV from measured ones on average, but the six deeper than 0.1 eV were 0.4 off and the worst 1.7."}, "notes": ["Charges from +1 to −1 were calculated, in a supercell of 54 atoms whose images lie 11.6 Å apart. There, at one mean-value k-point, away from Γ, VASP relaxed nine defect structures with PBEsol, and then, with r²SCAN, the best at each charge that the defect held. A relaxation stops, often at its first step in the second functional, once it is predicted to gain under 4 meV more in the first or 8 meV in the second, and that gain is counted. One that runs out of steps may have up to 50 meV left. The size correction (after Kumagai and Oba) uses a static permittivity of 29.", "Only the nearest neighbours are listed, so longer bonds may be left out.", "A shallow level's depth isn't the hybrid's own, since the model takes its mass and permittivity from the study in r²SCAN.", "The remaining notes are on the crystal's structure and ground state.", "A real form can lie above another if it is made at high pressure or temperature. DFT can also misrank two forms, as r²SCAN puts rutile above anatase, and hcp Co above bcc."], "caution": "Some of these results are doubtful; see the notes after them.", "structure": {"cell": {"a": 5.453}, "sites": [["Cd", "4a", 0, 0, 0], ["S", "4b", 0.5, 0.5, 0.5]], "relaxed_in": "r²SCAN", "starting_structure": "a calculated one from the Materials Project"}, "values": {"host_band_gap_eV": 1.57, "stable_charges": [1, 0], "transition_levels": [{"charges": "+1/0", "above_valence_band_eV": 1.57, "below_conduction_band_eV": 0.0, "kind": "shallow donor"}]}, "ground_state": {"method": "r²SCAN", "program": "our DFT code", "energy_above_hull_meV_per_atom": 80, "magnetic_order": "none"}, "notes_on_the_results": {"notes": ["VASP then ran DD-RSH-CAM on two of the defect's structures and on the perfect cell, with the atoms held. Those are the states that were stable in r²SCAN or might become so, and the hybrid hasn't tested any other charge. The valence-band top is the perfect cell's highest level, moved by r²SCAN's step from its k-point to the true top, and the gap of 1.6 eV is DD-RSH-CAM's by our DFT code. DD-RSH-CAM's share of exact exchange falls from 100% at short range to 13% at long range, which is the inverse of the crystal's electronic permittivity, and is half way between at 0.4 Å.", "As the Fermi level rises through the gap, the defect's charge goes from +1 to 0. (+1/0) is shallow: no deeper state of its electron was found, and a hydrogen-like model with a calculated band mass of 0.23 free-electron masses binds it by under 0.01 eV. No negative state was found to be stable in the gap.", "Counting from the valence-band top, the study from r²SCAN's energies, in HSE06's gap of 1.2 eV, has (+1/0) shallow, under 0.01 eV from the conduction-band bottom by a hydrogen-like model.", "At a charge of +1, it has 6 S at 2.74 Å, where Cd had 6 S at 2.73 Å.", "In DD-RSH-CAM some of the charge is in a band at a charge of 0, so that state is left out.", "At a charge of −1 the extra electrons spread widely from each of the search's usual starting structures that settled in PBEsol, whose conduction band lies too low. So three distorted starting structures were relaxed again at a k-point where that band lies 0.35 eV higher. None gave a settled structure with those electrons localised in the gap. A DX centre isn't ruled out.", "These further numbers aren't settled. A state at a charge of 0 isn't counted, since some of the charge is in a band. If it is counted, then by DD-RSH-CAM's own states, at +1 and 0, (+1/0) lies 0.72 eV inside the conduction band. The energy of so spread an electron depends on the cell. At its one k-point, the perfect crystal's lowest empty level lies 0.97 eV above the conduction-band bottom, and the electron gains up to 0.23 eV by exchange with itself.", "The remaining notes are on the crystal's structure and ground state.", "The crystal lies 80 meV per atom above another structure of this formula, a measured one (COD 1011054) in space group P6_3mc.", "At its size, the gap in r²SCAN is typically 20 to 40% too narrow, by our tests, and can be under half the real one."]}, "run_times": {"this_property": ["Our DFT code, r²SCAN DFPT permittivity and Born charges with their ground state (2 atoms, 7×7×7 k-mesh, further k-points of its own for the field's response): 9 s on 4 vCPUs (AMD EPYC).", "Our DFT code, RPA@r²SCAN dielectric matrix at one q-point with its ground state (2 atoms, 2×2×2 k-mesh, 364 empty bands, 150 eV screening cutoff): 2 s on 4 vCPUs (AMD EPYC).", "Our DFT code, DD-RSH-CAM single point (2 atoms, 7×7×7 k-mesh): 8 s on 16 vCPUs (AMD EPYC).", "Our DFT code, DD-RSH-CAM's screened stand-in single point with band energies (2 atoms, 7×7×7 k-mesh, bands at 3 k-points): 16 s on 16 vCPUs (AMD EPYC).", "Our DFT code, r²SCAN single point (2 atoms, 6×6×6 k-mesh): 4 s on 4 vCPUs (Intel Xeon Platinum 8259CL).", "Our DFT code, HSE06 single point with band energies (2 atoms, 7×7×7 k-mesh, bands at 3 k-points): 32 s on 16 vCPUs (AMD EPYC).", "Our DFT code, r²SCAN single point with band energies (2 atoms, 432 k-points, bands at 4 k-points): 4 s on 4 vCPUs (AMD EPYC).", "Our DFT code, r²SCAN DFPT Γ-point phonons, permittivity and Born charges with their ground state (2 atoms, 7×7×7 k-mesh, further k-points of its own for the field's response): 11 s on 4 vCPUs (AMD EPYC).", "pydefect, finite-size charge corrections, 9 runs: 2 to 3 s each on 4 vCPUs (AMD EPYC), summing to 20 s.", "Its runs, timed or not, include those on the perfect crystal, and the semilocal search for the defect's structures."]}}